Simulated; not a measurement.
{"formula": "PdSeF6", "space_group": "R-3", "property": "relaxed structure and formation energy", "method": {"name": "r²SCAN", "program": "dft", "known_error": "On oxides and halides in our tests, it missed measured formation enthalpies by 0.07 eV per atom and volumes by 1% on average. Its competing phases and elements may have used any of our builds. Put on one zero, their energies agreed within 0.13 meV per atom in nine of ten, but about one magnetic run in fifty ended in another state."}, "notes": ["The hull is built from a list of measured and predicted phases of these elements, in the same method. Most of those were relaxed by a learned potential and then loosely by DFT, which in a few left the potential's cell as it was.", "In our tests the cohesive energies of 22 transition metals missed by 0.4 eV per atom on average, and a compound carries its elements' errors in proportion.", "The formation energy is relative to fcc Pd (ferromagnetic in r²SCAN, unlike the real metal; the moments lower that metal by about 10 meV per Pd atom), trigonal Se and F₂ molecules.", "Our list of phases has no other structure of this formula, so none was compared.", "Its gap is called direct or indirect in the zone of the magnetic cell, which is twice as large as the crystal's primitive cell and folds its bands.", "r²SCAN can choose the wrong magnetic order, or give one to a crystal that really has none."], "caution": "Some of these results are doubtful; see the notes after them.", "structure": {"cell": {"a": 5.18, "c": 14.426}, "sites": [["Pd", "3a", 0, 0, 0], ["Se", "3b", 0, 0, 0.5], ["F", "18f", 0.0135, 0.3106, 0.5782]], "relaxed_in": "r²SCAN", "before_relaxation": {"source": "a calculated one from the Alexandria database", "space_group": "R-3", "cell": {"a": 5.311, "c": 14.519}, "sites": [["Pd", "3a", 0, 0, 0], ["Se", "3b", 0, 0, 0.5], ["F", "18f", 0.0207, 0.3105, 0.5782]]}}, "values": {"formation_energy_eV_per_atom": -1.535, "energy_above_hull_meV_per_atom": 121, "cohesive_energy_eV_per_atom": 3.02, "band_gap_eV": 1.57, "gap_is_direct": false, "least_direct_gap_eV": 1.59, "density_g_per_cm3": 4.45, "volume_Å3_per_atom": 13.97, "magnetic_order": "antiferromagnetic", "kind_of_order_is_decided_in_this_method": true, "net_moment_μB_per_formula_unit": 0.0, "dimensions_of_bonding": 3, "is_polar": false, "nearest_neighbours_Å": {"Se–F": 1.94, "Pd–F": 2.17}, "neighbours": {"Pd": "6 F at 2.17 Å [PdF₆ octahedron]", "Se": "6 F at 1.94 Å [SeF₆ octahedron]", "F": "1 Se at 1.94 Å and 1 Pd at 2.17 Å (Se–F–Pd 138°)"}, "lowest_mixture_of_other_formulas": [{"formula": "SeF4", "space_group": "P2_12_12_1", "share_of_atoms": 0.625, "formation_energy_eV_per_atom": -1.802, "structure_is_from": "the Materials Project"}, {"formula": "PdF2", "space_group": "Pa-3", "share_of_atoms": 0.375, "formation_energy_eV_per_atom": -1.412, "structure_is_from": "the Materials Project"}], "energy_above_that_mixture_meV_per_atom": 121}, "notes_on_the_results": {"notes": ["DFT reaches this structure both by itself and after a learned potential has taken the relaxation's first steps. No distortion of lower symmetry was looked for, except any that an order of spins or orbitals brings, so the crystal may be unstable against one.", "Through its 6 F, Pd shares corners with 6 Se. Through its 6 F, Se shares corners with 6 Pd.", "The PdF₂ in the mixture lies 2 meV per atom below its usual form, which is in space group P4_2/mnm (COD 2310524).", "In its magnetic order, a distortion strains the crystal by up to 0.3%, which is averaged out in the structure that is given.", "Without a U, the gap in r²SCAN of a compound with moments on an open d shell can be several times too narrow."]}, "run_times": {"relaxation_and_ground_state": ["The learned potential PET-MAD, first guess at the structure, which DFT may not use (8 atoms): 14 s on 4 vCPUs (AMD EPYC).", "r²SCAN single point, 8 runs: from 5 s (8 atoms, 98 k-points, light settings) to 16 s (8 atoms, 7×7×7 k-mesh, spin-polarised) on 4 vCPUs (AMD EPYC), summing to 67 s.", "r²SCAN single point, 3 runs (16 atoms, spin-polarised): from 6 s (54 k-points, light settings) to 19 s (196 k-points) on 16 vCPUs (AMD EPYC), summing to 34 s.", "r²SCAN relaxation, 3 runs (spin-polarised): from 7 s (8 atoms, 196 k-points, 2 steps) to 15 s (16 atoms, 48 k-points, 6 steps) on 16 vCPUs (AMD EPYC), summing to 36 s.", "r²SCAN relaxation, 2 runs (8 atoms, spin-polarised): 12 s (98 k-points, 2 steps) and 18 s (4×4×4 k-mesh, 7 steps) on 4 vCPUs (AMD EPYC).", "r²SCAN single point with band energies, 2 runs (16 atoms, 196 k-points, spin-polarised): 16 s (bands at 14 k-points) and 27 s (bands at 133 k-points) on 16 vCPUs (AMD EPYC).", "Together these used 38 vCPU-minutes."]}}